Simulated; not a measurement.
{"formula": "Ga4CO4", "space_group": "Cmc2_1", "property": "band gap under pressure", "method": {"name": "r²SCAN, from cells of slightly less and more volume with the shape and atoms relaxed, at 0 K", "program": "dft", "known_error": "In our tests of r²SCAN on nine mostly stiff crystals without moments, the gap's dE/d ln V was on average 1.0 eV from the measured one and its dE/dP 7 meV per GPa, though a soft crystal's error per GPa can be many times that."}, "notes": ["The remaining notes are on the crystal's structure and ground state.", "The gap in r²SCAN is typically 20 to 30% too narrow, by our tests."], "caution": "Some of these results are doubtful; see the notes after them.", "values": {"gap_slope_with_pressure_meV_per_GPa": null, "gap_slope_with_log_volume_eV": null, "least_direct_gap_slope_with_log_volume_eV": null, "hydrostatic_bulk_modulus_GPa": 118}, "structure": {"cell": {"a": 5.952, "b": 8.778, "c": 9.356}, "sites": [["Ga", "4a", 0, 0.061, 0], ["Ga", "4a", 0, 0.3967, 0.0773], ["Ga", "8b", 0.2346, 0.3302, 0.7834], ["C", "4a", 0, 0.1967, 0.1688], ["O", "4a", 0, 0.1886, 0.8351], ["O", "4a", 0, 0.436, 0.6932], ["O", "8b", 0.2436, 0.069, 0.4615]], "relaxed_in": "r²SCAN", "starting_structure": "a guess, made by putting other elements into another crystal's structure, and relaxing or resizing it with learned potentials"}, "ground_state": {"method": "r²SCAN", "program": "dft", "energy_above_hull_meV_per_atom": 62, "band_gap_eV": 3.25, "magnetic_order": "none"}, "notes_on_the_results": {"notes": ["With 2% less and more volume (steps of 0.02 in ln V), and the shape and atoms relaxed, the pressure changes by +2.44 and −2.30 GPa, which is a bulk modulus of 118 GPa. Each 1% of volume changes a by 0.14%, b by 0.54% and c by 0.32%.", "The r²SCAN gap changes by +67 meV when squeezed and by −84 meV when stretched. Those make no single slope. The squeezed side alone gives a dE/d ln V of −3.34 eV and the stretched side −4.20, and neither counts as a result.", "The least direct gap changes by +67 meV when squeezed and by −84 meV when stretched. Those make no single slope. The squeezed side alone gives a dE/d ln V of −3.34 eV and the stretched side −4.20, and neither counts as a result."]}, "run_times": {"this_property": ["r²SCAN relaxation in a fixed cell, 6 runs (18 atoms, 180 k-points): from 16 s (2 steps) to 24 s (4 steps) on 16 vCPUs (AMD EPYC), summing to 2.0 min.", "r²SCAN single point with band energies (18 atoms, 48 k-points, bands at 40 k-points): 20 s on 4 vCPUs (AMD EPYC).", "r²SCAN single point with band energies, 2 runs (18 atoms, 48 k-points, bands at 44 k-points): 7 to 11 s each on 16 vCPUs (AMD EPYC).", "Together these used 38 vCPU-minutes."]}}